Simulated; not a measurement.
{"formula": "Ca2Ge3O8", "space_group": "C2/m", "property": "point defect", "of": {"defect": "Sb on Ge's site", "site": ["Ge", "4h", 0, 0.2642, 0.5]}, "method": {"name": "HSE06 supercell at one k-point, with the atoms held where r²SCAN left them after a search in PBEsol, and corrected for its size", "program": "VASP 6.6.1, with our DFT code for the band gap and the permittivities, and pydefect 0.10.1 for the correction"}, "notes": ["Charges from +1 to −1 were calculated, in a supercell of 78 atoms whose images lie 9.8 Å apart. There, at one mean-value k-point, away from Γ, VASP relaxed twelve defect structures with PBEsol, and then, with r²SCAN, the best at each charge that the defect held. A relaxation stops, often at its first step in the second functional, once it is predicted to gain under 4 meV more in the first or 8 meV in the second, and that gain is counted. One that runs out of steps may have up to 50 meV left. The size correction (after Kumagai and Oba) uses a static permittivity of 8.2 to 12.4 by axis. Of two sites it is on the one that is lowest at a charge of +1, by 0.13 eV in PBEsol. Its other charges were started only there, and on another site its levels may differ.", "Only the nearest neighbours are listed, so longer bonds may be left out.", "The remaining notes are on the crystal's structure and ground state.", "The gap in r²SCAN is typically 20 to 30% too narrow, by our tests."], "caution": "Some of these results are doubtful; see the notes after them.", "values": {"host_band_gap_eV": 5.06, "stable_charges": null, "transition_levels": [{"charges": "+1/-1", "above_valence_band_eV": null, "below_conduction_band_eV": null}]}, "structure": {"cell": {"a": 11.143, "b": 5.88, "c": 4.92, "beta": 110.17}, "sites": [["Ca", "4i", 0.2771, 0, 0.8354], ["Ge", "2a", 0, 0, 0], ["Ge", "4h", 0, 0.2642, 0.5], ["O", "4i", 0.0972, 0, 0.4031], ["O", "4i", 0.3948, 0, 0.5387], ["O", "8j", 0.0983, 0.2205, 0.8899]], "relaxed_in": "r²SCAN", "starting_structure": "a calculated one from the Open Quantum Materials Database"}, "ground_state": {"method": "r²SCAN", "program": "our DFT code", "energy_above_hull_meV_per_atom": 18, "magnetic_order": "none"}, "notes_on_the_results": {"notes": ["VASP then ran HSE06 on three of the defect's structures and on the perfect cell, with the atoms held. Those are the states that were stable in r²SCAN or might become so, and the hybrid hasn't tested any other charge. The valence-band top is the perfect cell's highest level, moved by r²SCAN's step from its k-point to the true top, and the gap of 5.1 eV is HSE06's by our DFT code.", "As the Fermi level rises through the gap, the defect's charge seems to go from +1 to −1. (+1/−1) isn't settled: at a charge of 0, the study in r²SCAN, with self-interaction taken out, traps its electron, and the hybrid binds it less than that study does, and by under 0.6 eV if at all, on a structure from that study. Whatever that state's energy, the charges +1 and −1 cross 4.18 eV above the valence-band top and 0.88 eV below the conduction-band bottom, so the donor level is at least that deep. The charge of −1 may not be stable at all, since the state at a charge of 0 may lie lower.", "Counting from the valence-band top, the study from r²SCAN's energies, in the same gap, has (+1/0) at 3.88 eV; (0/−1) unsettled at 4.33 eV. That study's energy at a charge of 0 isn't plain r²SCAN's, whose self-interaction tends to spread a carrier. The trapped electron's energy is taken from its orbital, as calculated in the same structure without that carrier. Not all of that study's levels are settled.", "At a charge of +1, it has 6 O at 1.95 to 2.06 Å, where Ge had 6 O at 1.87 to 2.04 Å. At a charge of −1, it has 5 O at 2.04 to 2.38 Å, where Ge had 6 O at 1.87 to 2.04 Å (of which 1 O is now 2.53 Å away), and lies 0.4 Å off the site.", "With self-interaction taken out, the study in r²SCAN traps an electron 1.18 eV from the conduction-band bottom, at a charge of 0. Methods can differ by half an eV or more on such a carrier, even on one structure.", "These further numbers aren't settled. A state at a charge of 0 isn't counted, since a carrier is bound less than in r²SCAN with its self-interaction taken out. If it is counted, then by HSE06's own states, at +1, 0 and −1, the metastable (+1/0) lies 0.50 eV below the conduction-band bottom.", "HSE06 often makes so wide a gap too narrow, by a few tenths of an eV or, in the widest, by over 2 eV, so levels may lie further from one edge or both than is given, and one just inside the true gap may be missed."], "on_the_method": {"known_error": "Twenty donors' levels were 0.13 eV from measured ones on average, but the eight deeper than 0.1 eV were 0.3 off and the worst 1.2."}}, "run_times": {"this_property": ["Our DFT code, r²SCAN single point (13 atoms, 60 k-points): 5 s on 4 vCPUs (Intel Xeon).", "Our DFT code, HSE06 single point with band energies (13 atoms, 32 k-points, bands at 4 k-points): 42 s on 16 vCPUs (AMD EPYC).", "Our DFT code, r²SCAN single point with band energies (13 atoms, 135 k-points, bands at 4 k-points): 11 s on 4 vCPUs (AMD EPYC).", "Our DFT code, r²SCAN DFPT Γ-point phonons, permittivity and Born charges with their ground state (13 atoms, 60 k-points, further k-points of its own for the field's response): 46 s on 4 vCPUs (Intel Xeon 6975P-C).", "pydefect, finite-size charge corrections, 19 runs: 2 to 4 s each on 4 vCPUs (AMD EPYC), summing to 55 s.", "Its runs, timed or not, include those on the perfect crystal, and the semilocal search for the defect's structures."]}}